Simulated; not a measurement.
{"formula": "La6Ru2Zn", "space_group": "C2/m", "property": "relaxed structure and formation energy", "method": {"name": "r²SCAN", "program": "dft", "known_error": "On alloys and other crystals with few anions or none in our tests, it missed measured formation enthalpies by 0.05 eV per atom and volumes by 1.5% on average. Its competing phases and elements may have used any of our builds. Put on one zero, their energies agreed within 0.13 meV per atom in nine of ten, but about one magnetic run in fifty ended in another state."}, "notes": ["A learned potential took the relaxation's first steps, and DFT finished it. No distortion of lower symmetry was looked for, except any that an order of spins or orbitals brings, so the crystal may be unstable against one.", "The hull is built from a list of measured and predicted phases of these elements, in the same method. Most of those were relaxed by a learned potential and then loosely by DFT, which in a few left the potential's cell as it was.", "In our tests the cohesive energies of 22 transition metals missed by 0.4 eV per atom on average, and a compound carries its elements' errors in proportion.", "The states at the Fermi level are averaged over about 0.1 eV.", "A label such as La1 counts that element's sites, in the structure's order.", "The formation energy is relative to double hcp La, hcp Ru and hcp Zn.", "Our list of phases has no other structure of this formula, so none was compared."], "values": {"formation_energy_eV_per_atom": -0.249, "energy_above_hull_meV_per_atom": 56, "cohesive_energy_eV_per_atom": 4.43, "band_gap_eV": 0.0, "states_at_fermi_level_per_eV_per_atom": 0.88, "unenhanced_sommerfeld_coefficient_mJ_per_K2_per_mol_of_atoms": 2.08, "density_g_per_cm3": 7.23, "volume_Å3_per_atom": 28.09, "magnetic_order": "none", "dimensions_of_bonding": 3, "is_polar": false, "nearest_neighbours_Å": {"La–Ru": 2.42, "La–Zn": 3.12}, "neighbours": {"La1": "4 Ru (1 at 3.08, 2 at 3.14 and 1 at 3.61 Å), 1 Zn at 3.12 Å and 8 La at 3.27 to 3.95 Å", "La2": "1 Ru at 2.42 Å, 3 Zn (2 at 3.38 and 1 at 3.56 Å) and 6 La (2 at 3.72, 2 at 3.73 and 2 at 3.76 Å)", "La3": "4 Ru (1 at 3.03, 2 at 3.17 and 1 at 3.56 Å) and 8 La at 3.27 to 3.95 Å", "Ru": "9 La (1 at 2.42, 6 at 3.03 to 3.17 and 2 at 3.56 to 3.61 Å) and 2 Ru at 3.45 Å", "Zn": "8 La (2 at 3.12, 4 at 3.38 and 2 at 3.56 Å) [cube]"}, "lowest_mixture_of_other_formulas": [{"formula": "La4Ru", "space_group": "I4_1/amd", "share_of_atoms": 0.59, "formation_energy_eV_per_atom": -0.244, "structure_is_from": "Alexandria"}, {"formula": "La5Ru3Zn2", "space_group": "I2_13", "share_of_atoms": 0.347, "formation_energy_eV_per_atom": -0.392, "structure_is_by_analogy": true}, {"formula": "LaZn2", "space_group": "Imma", "share_of_atoms": 0.062, "formation_energy_eV_per_atom": -0.4, "structure_is_from": "the Materials Project"}], "energy_above_that_mixture_meV_per_atom": 56}, "structure": {"cell": {"a": 10.468, "b": 5.306, "c": 9.23, "beta": 99.49}, "sites": [["La", "4i", 0.0648, 0, 0.3424], ["La", "4i", 0.3089, 0, 0.8861], ["La", "4i", 0.3822, 0, 0.3368], ["Ru", "4i", 0.2732, 0, 0.6207], ["Zn", "2a", 0, 0, 0]], "relaxed_in": "r²SCAN", "before_relaxation": {"source": "a calculated one from the Alexandria database", "space_group": "C2/m", "cell": {"a": 10.408, "b": 5.324, "c": 9.312, "beta": 99.75}, "sites": [["La", "4i", 0.0658, 0, 0.3424], ["La", "4i", 0.3115, 0, 0.8898], ["La", "4i", 0.3814, 0, 0.3364], ["Ru", "4i", 0.273, 0, 0.6183], ["Zn", "2a", 0, 0, 0]]}}, "notes_on_the_results": {"notes": ["No lower state came from starting with parallel or opposed spins."]}, "run_times": {"relaxation_and_ground_state": ["The learned potential PET-MAD, first guess at the structure, which DFT may not use (9 atoms): 12 s on 4 vCPUs (AMD EPYC).", "r²SCAN single point, 3 runs (9 atoms): from 16 s (144 k-points, light settings) to 32 s (48 k-points, spin-polarised) on 4 vCPUs (AMD EPYC), summing to 65 s.", "r²SCAN single point, 18 runs: from 11 s (9 atoms, 144 k-points, spin-polarised, light settings) to 27 s (18 atoms, 80 k-points, spin-polarised, light settings) on 16 vCPUs (AMD EPYC), summing to 4.8 min.", "r²SCAN relaxation (9 atoms, 160 k-points, 7 steps): 20 s on 16 vCPUs (AMD EPYC).", "r²SCAN single point with band energies (9 atoms, 180 k-points, bands at 282 k-points): 19 s on 16 vCPUs (AMD EPYC).", "Together these used 92 vCPU-minutes."]}}